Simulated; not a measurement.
{"formula": "C28H20Br2HgN8O2", "space_group": "P-1", "property": "point defect", "of": {"defect": "Hg vacancy"}, "method": {"name": "r²SCAN+rVV10 supercell at one k-point, searched from several starting structures in PBEsol, corrected for its size, and set against HSE06's band edges", "program": "VASP 6.6.1, with our DFT code for the band edges and the permittivity, and pydefect 0.10.1 for the correction"}, "notes": ["Charges from +2 to −2 were calculated, in a supercell of 183 atoms whose images lie 11.4 Å apart. There, at one mean-value k-point, away from Γ, VASP relaxed 14 defect structures with PBEsol, and then, with r²SCAN+rVV10, the best at each charge that the defect held. A relaxation stops, often at its first step in the second functional, once it is predicted to gain under 4 meV more in the first or 8 meV in the second, and that gain is counted. One that runs out of steps may have up to 50 meV left. The size correction (after Kumagai and Oba) uses a static permittivity of 3.6 to 5.6 by axis.", "The remaining notes are on the crystal's structure and ground state.", "The gap in r²SCAN+rVV10 is typically 20 to 30% too narrow, by our tests."], "caution": "Some of these results are doubtful; see the notes after them.", "values": {"stable_charges": null, "transition_levels": null, "formation_energy_with_fermi_level_at_valence_band_top_eV": null, "formation_energy_with_fermi_level_in_mid_gap_eV": null}, "structure": {"cell": {"a": 3.8, "b": 12.009, "c": 14.173, "alpha": 99.27, "beta": 90.89, "gamma": 90.61}, "sites": [["Hg", "1a", 0, 0, 0], ["C", "2i", -0.0024, 0.8959, 0.6616], ["C", "2i", 0.0158, 0.5637, 0.8015], ["C", "2i", 0.0369, 0.4776, 0.7216], ["C", "2i", 0.0421, 0.3037, 0.5709], ["C", "2i", 0.0741, 0.0953, 0.2415], ["C", "2i", 0.1016, 0.6321, 0.2733], ["C", "2i", 0.1281, 0.2075, 0.4042], ["C", "2i", 0.1332, 0.458, 0.1156], ["C", "2i", 0.1922, 0.4943, 0.6354], ["C", "2i", 0.1998, 0.4078, 0.5597], ["C", "2i", 0.1856, 0.0793, 0.7841], ["C", "2i", 0.2459, 0.6524, 0.1865], ["C", "2i", 0.2612, 0.5671, 0.1095], ["C", "2i", 0.2711, 0.0676, 0.6877], ["O", "2i", 0.3143, 0.2773, 0.3738], ["N", "2i", 0.0174, 0.2131, 0.4955], ["N", "2i", 0.0203, 0.9971, 0.8191], ["N", "2i", 0.1011, 0.717, 0.3494], ["N", "2i", 0.177, 0.9758, 0.6264], ["H", "2i", 0.1246, 0.8547, 0.4912], ["H", "2i", 0.1226, 0.6467, 0.7965], ["H", "2i", 0.1495, 0.3911, 0.0546], ["H", "2i", 0.2079, 0.1627, 0.2131], ["H", "2i", 0.2536, 0.1546, 0.8344], ["H", "2i", 0.3055, 0.5762, 0.63], ["H", "2i", 0.3144, 0.4175, 0.4924], ["H", "2i", 0.3432, 0.7363, 0.1818], ["H", "2i", 0.3736, 0.5843, 0.0435], ["H", "2i", 0.4214, 0.1331, 0.661], ["Br", "2i", 0.5657, 0.1709, 0.0259]], "relaxed_in": "r²SCAN+rVV10", "starting_structure": "a measured one from the Crystallography Open Database"}, "ground_state": {"method": "r²SCAN+rVV10", "program": "our DFT code", "energy_above_hull_meV_per_atom": 231, "magnetic_order": "none"}, "notes_on_the_results": {"notes": ["The band edges are HSE06's, by our DFT code, 2.5 eV apart. Aligned by the mean electrostatic potential, HSE06's valence-band top lies 0.26 eV below r²SCAN+rVV10's, and its conduction-band bottom 0.41 eV above r²SCAN+rVV10's, whose gap is 1.83 eV with the supercell's settings. These values leave out spin–orbit coupling, which hardly changes the ground state's gap. Unless it is said below, a deep level stays put while those edges move, so its depth changes by that edge's shift.", "The defect's levels aren't settled, since at a charge of +2 a run didn't finish or didn't settle.", "The study goes on without counting those runs of the defect, so none of the numbers below is settled. That leaves no calculated state at a charge of +2, though one there may be stable. It may lie far lower, so any formation energy below may be far too high, and any charge beyond those that were calculated is a guess. As the Fermi level rises through the gap, the defect's charge goes from 0 to −2. (0/−2) isn't settled: at a charge of −1, no state was found that holds its hole, but with a calculated band mass of 2.8 free-electron masses that would be bound too tightly for a hydrogen-like model. Whatever that state's energy, the charges 0 and −2 cross 0.98 eV above the valence-band top and 1.51 eV below the conduction-band bottom. The charge of 0 may not be stable at all, since the state at a charge of −1 may lie lower.", "At a charge of 0, its 2 nearest N (at first 2.56 Å away) move about 0.15 Å outwards, and its 4 nearest Br (at first 2.63 to 2.93 Å away) move by up to 0.6 Å inwards, and two Br have formed a bond of 2.29 Å. At a charge of −2, its 2 nearest N (at first 2.56 Å away) move about 0.05 Å inwards, and its 4 nearest Br (at first 2.63 to 2.93 Å away) move about 0.15 Å outwards.", "Formation energy, not settled: 2.65 eV with the Fermi level in mid-gap (3.17 eV at the valence-band top and 0.15 eV at the conduction-band bottom), with a chemical potential, counted from the element at 0 K, of 0.00 eV for Hg, in equilibrium with elemental C, elemental Hg and solid C₃H₆N₆. By these energies the crystal can't form from Br₂, H₂, N₂ and O₂ at 1000 K and 1 bar (−1.08 eV for Br, −0.71 eV for H, −1.03 eV for N and −1.10 eV for O), so, of the growths that its competing phases allow, the one that needs the least of those gases is taken, whether or not it is the best. These energies put the crystal 231 meV per atom above its competing phases of other formulas, so it is taken as level with them, which narrows the chemical potentials' range or fixes them.", "At a charge of +2 at least one starting structure didn't settle, or rearranged the whole cell, and is left out.", "These further numbers aren't settled. A state at a charge of −1 isn't counted, since some of the charge is in a band. If it is counted, then by r²SCAN+rVV10's own states, at 0, −1 and −2, (0/−1) lies 0.73 eV above the valence-band top, and (−1/−2) lies 1.23 eV above the valence-band top. A carrier in a wide orbital is counted from its band edge there, and moves with it from r²SCAN to HSE06. The energy of so spread a hole depends on the cell. At its one k-point, the perfect crystal's highest filled level lies 0.07 eV below the valence-band top.", "The remaining notes are on the crystal's structure and ground state.", "The crystal's relaxation moved far from the starting structure.", "Its volume ends 7% smaller than in the measured structure from which it began. The calculation leaves out thermal and zero-point expansion."], "on_the_method": {"known_error": "This sort of defect wasn't checked systematically, but donors' levels deeper than 0.1 eV were 0.4 eV from measured ones on average, and anion vacancies' 0.6 eV; formation energies were 0.5 eV off for Schottky and Frenkel pairs, nearly all in halides, and a like calculation of neutral oxygen vacancies was 0.8 eV off."}}, "run_times": {"this_property": ["Our DFT code, r²SCAN single point, 2 runs (61 atoms): 10 s (16 k-points) and 21 s (72 k-points) on 16 vCPUs.", "Our DFT code, r²SCAN single point with band energies, 3 runs (61 atoms): from 17 s (16 k-points, bands at 30 k-points) to 30 s (16 k-points, bands at 71 k-points) on 16 vCPUs, summing to 73 s.", "Our DFT code, HSE06 single point with band energies (61 atoms, 20 k-points, bands at 2 k-points): 9.7 min on 32 vCPUs (Intel Xeon).", "Our DFT code, r²SCAN DFPT Γ-point phonons, permittivity and Born charges with their ground state (61 atoms, 24 k-points, further k-points of its own for the field's response): 3.3 min on 16 vCPUs (AMD EPYC).", "Our DFT code, r²SCAN DFPT Γ-point phonons with their ground state (61 atoms, 108 k-points): 51 min on 16 vCPUs (Intel Xeon).", "pydefect, finite-size charge corrections, 12 runs: 2 to 4 s each on 4 vCPUs (AMD EPYC), summing to 36 s.", "Its runs, timed or not, include those on the perfect crystal, and any on an element, but not those behind its hull of competing phases."]}}